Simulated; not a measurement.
{"formula": "Rh2Al5", "space_group": "P6_3/mmc", "property": "lattice thermal conductivity", "of": {"temperature_K": 600}, "method": {"name": "the phonons' Boltzmann equation with three-phonon, four-phonon and isotope scattering but none by electrons, and wave-like tunnelling between branches, on forces from r²SCAN", "program": "The DFT code, phono3py 4.13 and FourPhonon 1.3, with our own scripts for the force constants", "known_error": "In our test on six metals, against the lattice's part in published calculations that have the electrons' scattering, three came within 15% and three were about 2 to 4 times too high, and four carbides and nitrides that we checked for their high values were 4 to 9 times too high."}, "notes": ["The conductivity is a mean over directions, for the perfect lattice as it is at 0 K, whether or not that survives to this temperature.", "The force constants were fitted to the forces in 46 randomly displaced supercells, without the long-range forces of Born charges, which need a gap.", "In r²SCAN the crystal has no gap, or one of under 0.1 eV. Heat that electrons carry, which is most of a good metal's, is left out, and so is their scattering of phonons. In our test, InAs, InSb and black phosphorus, whose calculated gaps are under 0.1 eV, came within 13% of their measured conductivities. Cu, TiC and θ-TaN came within 15% of the lattice's part in published calculations that have that scattering, but W was 4 times as high. Al was about 2 to 3.5 times as high as published even without it.", "The strongest bonds set the cubic forces' share, which says little of a loosely held atom.", "The carriers' medians are weighted by the heat that each mode carries, and that of the free path needn't be the product of the other two. These medians follow whichever modes still carry the heat, so more scattering can raise them.", "Branches are counted from the lowest at each wavevector.", "The phonons' mesh has 125 wavevectors, and a listed mode's share of the heat is that of all its equivalent wavevectors together. The modes nearest Γ also stand for the longer waves that the mesh misses, so their shares, and those of the lowest frequencies, depend on the mesh.", "Tunnelling between branches is in the conductivity, and is left out of the shares of the heat and of the medians. Tunnelling isn't calculated again for any figure in grains, with one isotope or without four-phonon scattering.", "The grains' walls are taken to scatter every phonon.", "The heat capacity and the diffusivity too are the vibrations' alone.", "The supercells' electrons are smeared by 0.2 eV, which weakens any anomaly that comes from the Fermi surface.", "Wavevectors q are in the reciprocal axes of the conventional cell."], "values": {"conductivity_W_per_m_K": 2.6, "conductivity_by_axis_W_per_m_K": {"a": 2.5, "b": 2.5, "c": 3.0}, "isotopically_pure_conductivity_W_per_m_K": 2.6, "conductivity_in_100_nm_grains_W_per_m_K": 2.1, "lattice_thermal_diffusivity_mm2_per_s": 1.0, "isochoric_heat_capacity_MJ_per_m3_K": 2.65, "heat_carriers": {"median_free_path_nm": 21, "median_speed_km_per_s": 3.5, "median_lifetime_ps": 4.3, "percent_of_heat_capacity_that_carries_half_the_heat": 0.49}, "frequency_below_which_heat_is_carried_cm-1": {"50%": 67, "90%": 148}, "percent_of_heat_by_frequency_cm-1": {"0 to 40": 14, "40 to 60": 12, "60 to 80": 36, "80 to 100": 15, "100 to 120": 8, "120 to 140": 5, "140 to 160": 2, "160 to 180": 2, "180 to 200": 2, "over 200": 4}, "percent_of_heat_by_branch": {"1": 20, "2": 26, "3": 32, "4": 3, "5": 2, "6": 1, "7 to 84": 16}, "modes_that_carry_the_most_heat": [{"branch": 3, "at": "q = (1/5, 0, 0)", "equivalent_wavevectors": 6, "frequency_cm-1": 63, "speed_km_per_s": 6.1, "lifetime_ps": 8.7, "percent_of_heat": 12.7}, {"branch": 3, "at": "q = (1/5, 0, 1/5)", "equivalent_wavevectors": 12, "frequency_cm-1": 85, "speed_km_per_s": 5.8, "lifetime_ps": 3.9, "percent_of_heat": 8.5}, {"branch": 3, "at": "q = (0, 0, 1/5)", "equivalent_wavevectors": 2, "frequency_cm-1": 60, "speed_km_per_s": 6.8, "lifetime_ps": 14, "percent_of_heat": 7.7}, {"branch": 2, "at": "q = (1/5, 0, 1/5)", "equivalent_wavevectors": 12, "frequency_cm-1": 51, "speed_km_per_s": 3.6, "lifetime_ps": 7.9, "percent_of_heat": 6.8}, {"branch": 2, "at": "q = (1/5, 0, 0)", "equivalent_wavevectors": 6, "frequency_cm-1": 39, "speed_km_per_s": 3.9, "lifetime_ps": 8.9, "percent_of_heat": 5.2}, {"branch": 1, "at": "q = (1/5, 0, 0)", "equivalent_wavevectors": 6, "frequency_cm-1": 36, "speed_km_per_s": 3.5, "lifetime_ps": 9.7, "percent_of_heat": 4.7}, {"branch": 1, "at": "q = (1/5, 0, 1/5)", "equivalent_wavevectors": 12, "frequency_cm-1": 49, "speed_km_per_s": 3.5, "lifetime_ps": 5.9, "percent_of_heat": 4.7}, {"branch": 2, "at": "q = (1/5, 1/5, 1/5)", "equivalent_wavevectors": 12, "frequency_cm-1": 72, "speed_km_per_s": 3.3, "lifetime_ps": 4.8, "percent_of_heat": 2.7}], "heat_capacity_weighted_anharmonic_linewidth_percent_of_frequency": 3.1, "cubic_forces_at_classical_thermal_displacements_percent_of_harmonic": 21, "four_phonon_percent_of_heat_carrying_phonons_scattering": 8, "tunnelling_percent_of_conductivity": 15}, "structure": {"cell": {"a": 7.898, "c": 7.837}, "sites": [["Rh", "2c", "1/3", "2/3", 0.25], ["Rh", "6h", 0.8702, 0.7404, 0.25], ["Al", "2a", 0, 0, 0], ["Al", "6h", 0.5282, 0.0564, 0.25], ["Al", "12k", 0.192, 0.384, 0.0596]], "relaxed_in": "r²SCAN", "starting_structure": "a calculated one from the Materials Project"}, "ground_state": {"method": "r²SCAN", "program": "dft", "energy_above_hull_meV_per_atom": 0, "magnetic_order": "none"}, "notes_on_the_results": {"notes": ["The conductivity would be 9% higher without four-phonon scattering, and unchanged in the relaxation-time approximation.", "Our own correction for the longest sound waves, which phono3py's mesh samples poorly, gives 19% of the conductivity.", "A separate calculation of its harmonic spectrum, by frozen waves, found no imaginary mode at its own wavevectors."]}, "run_times": {"this_property": ["Drawing of randomly displaced supercells: 2 s on 4 vCPUs (AMD EPYC).", "r²SCAN single point, 50 runs: from 44 s (84 atoms, 16 k-points) to 11 min (140 atoms, 12 k-points) on 16 vCPUs, summing to 2.1 h.", "phono3py and FourPhonon, phonon Boltzmann transport with three-phonon scattering and randomly sampled four-phonon processes, after a fit of force constants to given forces (28 atoms, 125 three-phonon q-points): 98 s on 16 vCPUs (Intel Xeon).", "Together these used 35 vCPU-hours."]}}